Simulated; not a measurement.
{"formula": "K2BaCd2H8", "space_group": "R-3m", "property": "spin–orbit splittings at the band edges", "method": {"name": "r²SCAN with spin–orbit coupling", "program": "dft", "known_error": "In our tests on 11 semiconductors with no atom heavier than tellurium, r²SCAN's split-off energies were typically 5% under the measured ones (in Carrier and Wei, arXiv:cond-mat/0403409), while its gaps are usually too narrow, and its spin splittings have had only one test against measurement (Sakano et al., arXiv:1205.3005)."}, "notes": ["The bands, and so the gap, were made self-consistent with spin–orbit coupling, with no atom moved.", "The crystal has an inversion, which with time reversal keeps every level twofold, so no band's spins are split.", "Coordinates of k are in the reciprocal axes of the conventional cell.", "The remaining notes are on the crystal's structure and ground state.", "The gap in r²SCAN is typically 20 to 30% too narrow, by our tests."], "structure": {"cell": {"a": 5.773, "c": 22.245}, "sites": [["K", "6c", 0, 0, 0.2024], ["Ba", "3a", 0, 0, 0], ["Cd", "6c", 0, 0, 0.4079], ["H", "6c", 0, 0, 0.3249], ["H", "18h", 0.1599, 0.8401, 0.0995]], "relaxed_in": "r²SCAN", "starting_structure": "a calculated one, made by putting other elements into a structure from the Materials Project or the Crystallography Open Database and relaxing it with the learned potential PET-OMat"}, "values": {"r²SCAN_gap_without_the_coupling_eV": 3.84, "r²SCAN_gap_with_the_coupling_eV": 3.83, "valence_top_at": "near k = (0.2, 0.2, 0)", "conduction_bottom_at": "zone-boundary point k = (0, 0, 1.5)", "valence_spin_splitting_meV": 0, "valence_spin_splitting_coefficient_α_eV_Å": 0, "conduction_spin_splitting_meV": 0, "conduction_spin_splitting_coefficient_α_eV_Å": 0}, "ground_state": {"method": "r²SCAN", "program": "dft", "energy_above_hull_meV_per_atom": 0, "magnetic_order": "none"}, "notes_on_the_results": {"notes": ["Without the coupling, neither edge is a threefold level that lies clear of the other bands, so no split-off energy is given."]}, "run_times": {"this_property": ["r²SCAN+SOC single point with band energies (13 atoms, 49 k-points, with a search for the band edges over many further k-points): 10 s on 16 vCPUs (Intel Xeon)."]}}